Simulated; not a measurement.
{"formula": "K3ErCl6", "space_group": "P2_1/c", "property": "refractive index and optical absorption", "method": {"name": "r²SCAN+rVV10 by independent particles, moved to HSE06's gap, without excitons, local fields, phonons or spin–orbit coupling", "program": "our DFT code", "known_error": "We have no test with 4f electrons held in the core, and in our tests on 54 other crystals with direct gaps over 1.2 eV, it missed the refractive index measured below the gap by 3% on average."}, "notes": ["The 4f electrons of Er are held in the core, so every transition from or to them is missing, and the real crystal can absorb light below these onsets.", "The onsets rest on HSE06's gap, which is too narrow in such halides, and leave out excitons, which lower a real edge and so take back part of that error. In our tests on five, that gap lay from 1.5 eV under the measured edge of absorption to 0.3 above it.", "The remaining notes are on the crystal's structure and ground state.", "Er is calculated as trivalent, with its 4f electrons held in the core, so their moment and levels are left out. Its PAW file is pslibrary's, regenerated with an added f projector that was set by agreement with VASP.", "The gap in r²SCAN+rVV10 is usually too narrow, but the 4f levels that are left out, above all Pr's and Tb's, can really lie inside a wide gap, and make the real one narrower still."], "structure": {"cell": {"a": 12.921, "b": 7.667, "c": 12.316, "beta": 110.34}, "sites": [["K", "4e", 0.1099, 0.0454, 0.3745], ["K", "4e", 0.3146, 0.0524, 0.7668], ["K", "4e", 0.321, 0.5814, 0.6083], ["Er", "2a", 0, 0, 0], ["Er", "2d", 0.5, 0, 0.5], ["Cl", "4e", 0.1024, 0.0274, 0.8541], ["Cl", "4e", 0.1065, 0.7049, 0.0777], ["Cl", "4e", 0.1552, 0.1706, 0.1518], ["Cl", "4e", 0.3324, 0.6988, 0.8889], ["Cl", "4e", 0.3549, 0.2325, 0.5018], ["Cl", "4e", 0.4998, 0.6334, 0.1959]], "relaxed_in": "r²SCAN+rVV10", "starting_structure": "a measured one from the Crystallography Open Database"}, "values": {"refractive_index_at_long_wavelengths": 1.64, "electronic_permittivity": 2.7, "refractive_index_at_589_nm": 1.66, "birefringence_at_long_wavelengths": 0.008, "birefringence_at_589_nm": 0.008, "abbe_number": 45, "onset_of_direct_absorption_at_1_per_μm_eV": 6.85, "onset_above_band_gap_eV": 0.14, "onset_of_direct_absorption_at_10_per_μm_eV": 6.99, "direct_absorption_at_589_nm_per_μm": 0, "efficiency_of_an_ideal_solar_cell_0.5_μm_thick_by_direct_absorption_percent": 0.0}, "ground_state": {"method": "r²SCAN+rVV10", "program": "our DFT code", "energy_above_hull_meV_per_atom": 3, "magnetic_order_without_4f_moments": "none"}, "notes_on_the_results": {"notes": ["Every transition is moved up by 0.81 eV, which makes the least direct gap 6.70 eV, as in HSE06. That is also its band gap.", "The transition across r²SCAN+rVV10's least direct gap, at Γ, is forbidden or nearly so: its Kane energy 2|p|²/m is under 0.01 eV. The first transition at that point whose mean Kane energy is 1 eV or more lies 0.14 eV higher.", "The polarisations' onsets lie close together: their spread, from where one reaches 1 per μm to where all do, is 0.06 eV.", "Up to 14 eV, the mean ε₂, smoothed by 0.1 eV, has peaks of 3.8 at 7.5 eV and 4.3 at 9.9 eV."]}, "run_times": {"this_property": ["Our DFT code, HSE06 single point with band energies (40 atoms, 9 k-points, bands at 7 k-points): 8.3 min on 32 vCPUs (AMD EPYC).", "Our DFT code, r²SCAN+rVV10 single point with independent-particle optics (40 atoms, 18 k-points, 398 bands, k·p interpolation between the k-points): 1.9 min on 16 vCPUs (AMD EPYC).", "Our DFT code, r²SCAN+rVV10 single point with independent-particle optics (40 atoms, 18 k-points, 1 k-point for the optics, 145 empty bands): 66 s on 16 vCPUs (AMD EPYC).", "Together these used 5.2 vCPU-hours."]}}